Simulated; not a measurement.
{"formula": "Ba4Sr2Ca3", "space_group": "C2/m", "property": "orbital make-up of the electronic states", "method": {"name": "r²SCAN, with Löwdin's projections of the states", "program": "our DFT code", "known_error": "In our tests on 61 crystals, our DFT code and VASP agreed within 0.05 eV on a centre and 1 point on a share nine times in ten, but another choice of orbitals often changes a share by 10 to 60% of itself, and typically moves a centre by 0.1 eV, or by 0.3 for an early metal's d and 0.7 for a metal's p."}, "notes": ["Our DFT code projects the states on free atoms' orbitals, made orthogonal by Löwdin's method, and our own script averages over energy, so counts and shares are approximate."], "caution": "Some of these results are doubtful; see the notes after them.", "structure": {"cell": {"a": 20.891, "b": 4.67, "c": 10.857, "beta": 107.84}, "sites": [["Ba", "4i", 0.2146, 0, 0.3247], ["Ba", "4i", 0.4596, 0, 0.6693], ["Sr", "4i", 0.3395, 0, 0.0192], ["Ca", "2a", 0, 0, 0], ["Ca", "4i", 0.1234, 0, 0.6639]], "relaxed_in": "r²SCAN", "starting_structure": "a calculated one from the Alexandria database"}, "values": {"filled_shells": null, "shares_at_the_fermi_level_percent": null}, "ground_state": {"method": "r²SCAN", "program": "our DFT code", "energy_above_hull_meV_per_atom": 13, "magnetic_order": "ferromagnetic", "kind_of_order_is_decided_in_this_method": false}, "notes_on_the_results": {"notes": ["A run for this analysis departs from the ground state's: a moment differs by 0.29 μB. So one of the two isn't converged, or they are in different states. For that reason its figures, which follow, don't count as the crystal's values. Filled states per atom, of the shells that this analysis covers, with their centre, and in brackets their mean energies around the 10% and the 90% mark: Ba 5p, 6.0 electrons at −14.60 eV (−14.75 to −14.48). Energies are from the Fermi level, and states are counted down to −17 eV. A shell may have gaps between its marks, and a little weight in a distant band can pull either one far out.", "A run for this analysis departs from the ground state's: a moment differs by 0.29 μB. So one of the two isn't converged, or they are in different states. For that reason its figures, which follow, don't count as the crystal's values. States at the Fermi level, per eV and per atom of each element: Ba 5d 0.668, Sr 4d 0.491 and Ca 3d 0.289. So the states there are 48% Ba 5d, 18% Sr 4d, 16% Ca 3d and 19% in other orbitals. The d shells of Ba, Sr and Ca are wide enough to take in part of their neighbours' states, so their shares can be too high. All the states, of both spins, per eV and atom: 0.621 at the Fermi level. Below it they average 0.706 over 0.3 eV and 0.929 over 1.5 eV, and above it 0.958 and 1.785. Within 1.5 eV of the Fermi level, and averaged over about 0.1 eV, that density is highest (2.44) at +1.35 eV. It is lowest (0.57) at −0.05 eV.", "The remaining notes are on the crystal's structure and ground state.", "The magnetic order is undecided, since a rougher run with opposed spins, which are slight within the atomic spheres, ended near or below parallel spins and wasn't followed up. DFT often gives a metal weak moments that the real one lacks, so this one's may not be real."]}, "run_times": {"this_property": ["Our DFT code, r²SCAN single point with density of states, 4 runs (9 atoms, 256 k-points, 1,575-point k-mesh for the density of states, spin-polarised): 8.6 to 10 min each on 16 vCPUs (AMD EPYC), summing to 37 min.", "Our DFT code, r²SCAN single point with density of states, 2 runs (9 atoms, 864 k-points, 1,575-point k-mesh for the density of states, spin-polarised): 13 to 19 min each on 32 vCPUs.", "Together these used 27 vCPU-hours.", "Of these, the runs added for the analysis of the shells (methods run: r²SCAN) used 12 vCPU-hours.", "Of these, the runs added for the analysis of the Fermi level (methods run: r²SCAN) used 15 vCPU-hours.", "A calculation may also rest on runs that weren't added for it."]}}